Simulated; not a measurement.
{"formula": "Li16Nb2ON8", "space_group": "R-3", "property": "lattice thermal conductivity", "of": {"temperature_K": 600}, "method": {"name": "the phonons' Boltzmann equation with three-phonon, four-phonon and isotope scattering, and wave-like tunnelling between branches, on forces from r²SCAN", "program": "The DFT code, phono3py 4.13 and FourPhonon 1.3, with our own scripts for the force constants", "known_error": "In our test of r²SCAN near 300 K on 7 crystals with such strongly damped phonons, it was typically a factor of 1.4 from the measured value, and mostly too low."}, "notes": ["The crystal is taken as perfectly ordered, and any mixing of its elements on one kind of site, as in a solid solution, would usually lower the conductivity, and greatly if their masses differ widely.", "The conductivity is a mean over directions, for the perfect lattice as it is at 0 K, whether or not that survives to this temperature.", "The force constants were fitted to the forces in 52 randomly displaced supercells, with Born charges found by perturbation theory with r²SCAN.", "The strongest bonds set the cubic forces' share, which says little of a loosely held atom.", "The carriers' medians are weighted by the heat that each mode carries, and that of the free path needn't be the product of the other two. These medians follow whichever modes still carry the heat, so more scattering can raise them.", "Branches are counted from the lowest at each wavevector.", "The phonons' mesh has 225 wavevectors, and a listed mode's share of the heat is that of all its equivalent wavevectors together. The modes nearest Γ also stand for the longer waves that the mesh misses, so their shares, and those of the lowest frequencies, depend on the mesh.", "Tunnelling between branches is in the conductivity, and is left out of the shares of the heat and of the medians.", "An element's sites are numbered in the order in which the structure lists them.", "Wavevectors q are in the reciprocal axes of the conventional cell.", "The remaining notes are on the crystal's structure and ground state.", "The gap in r²SCAN is typically 20 to 30% too narrow, by our tests."], "caution": "Some of these results are doubtful; see the notes after them.", "values": {"conductivity_W_per_m_K": 3.0, "conductivity_by_axis_W_per_m_K": {"a": 3.1, "b": 3.1, "c": 3.0}, "isotopically_pure_conductivity_W_per_m_K": 3.0, "conductivity_in_100_nm_grains_W_per_m_K": 2.8, "conductivity_by_axis_within_one_100_nm_grain_W_per_m_K": {"a": 2.8, "b": 2.8, "c": 2.8}, "frequency_below_which_heat_is_carried_in_100_nm_grains_cm-1": {"50%": 98, "90%": 259}, "percent_of_heat_by_the_lowest_three_branches_in_100_nm_grains": 79, "lattice_thermal_diffusivity_mm2_per_s": 0.77, "isochoric_heat_capacity_MJ_per_m3_K": 3.94, "heat_carriers": {"median_free_path_nm": 10, "median_speed_km_per_s": 5.2, "median_lifetime_ps": 1.6, "percent_of_heat_capacity_that_carries_half_the_heat": 0.45}, "frequency_below_which_heat_is_carried_cm-1": {"50%": 92, "90%": 231}, "percent_of_heat_by_frequency_cm-1": {"0 to 50": 12, "50 to 100": 43, "100 to 150": 30, "150 to 200": 4, "200 to 250": 2, "250 to 300": 2, "300 to 350": 2, "350 to 400": 1, "over 400": 4}, "percent_of_heat_by_branch": {"1": 24, "2": 36, "3": 22, "4": 3, "5": 3, "6": 1, "7 to 81": 11}, "modes_that_carry_the_most_heat": [{"branch": 2, "at": "q = (1/5, 0, 0)", "equivalent_wavevectors": 6, "frequency_cm-1": 76, "speed_km_per_s": 5.5, "lifetime_ps": 4.6, "percent_of_heat": 7.7}, {"branch": 2, "at": "q = (1/5, 0, 1/3)", "equivalent_wavevectors": 6, "frequency_cm-1": 73, "speed_km_per_s": 5.8, "lifetime_ps": 3.0, "percent_of_heat": 4.8}, {"branch": 2, "at": "q = (0, 1/5, 1/3)", "equivalent_wavevectors": 6, "frequency_cm-1": 73, "speed_km_per_s": 5.8, "lifetime_ps": 2.8, "percent_of_heat": 4.5}, {"branch": 3, "at": "q = (1/5, 0, 0)", "equivalent_wavevectors": 6, "frequency_cm-1": 100, "speed_km_per_s": 7.0, "lifetime_ps": 1.6, "percent_of_heat": 4.2}, {"branch": 3, "at": "q = (0, 1/5, 1/3)", "equivalent_wavevectors": 6, "frequency_cm-1": 108, "speed_km_per_s": 7.3, "lifetime_ps": 1.6, "percent_of_heat": 4.1}, {"branch": 1, "at": "q = (0, 0, 1/3)", "equivalent_wavevectors": 2, "frequency_cm-1": 24, "speed_km_per_s": 5.5, "lifetime_ps": 28, "percent_of_heat": 3.8}, {"branch": 2, "at": "q = (0, 0, 1/3)", "equivalent_wavevectors": 2, "frequency_cm-1": 24, "speed_km_per_s": 5.5, "lifetime_ps": 28, "percent_of_heat": 3.8}, {"branch": 3, "at": "q = (1/5, 0, 1/3)", "equivalent_wavevectors": 6, "frequency_cm-1": 108, "speed_km_per_s": 7.2, "lifetime_ps": 1.4, "percent_of_heat": 3.5}], "heat_capacity_weighted_anharmonic_linewidth_percent_of_frequency": 7.6, "cubic_forces_at_classical_thermal_displacements_percent_of_harmonic": 22, "four_phonon_percent_of_heat_carrying_phonons_scattering": 11, "tunnelling_percent_of_conductivity": 42}, "structure": {"cell": {"a": 5.941, "c": 25.288}, "sites": [["Li", "6c", 0, 0, 0.0776], ["Li", "6c", 0, 0, 0.4173], ["Li", "18f", 0.0071, 0.3665, 0.3096], ["Li", "18f", 0.0231, 0.3879, 0.8084], ["Nb", "6c", 0, 0, 0.2495], ["O", "3a", 0, 0, 0], ["N", "6c", 0, 0, 0.3267], ["N", "18f", 0.001, 0.3123, 0.2246]], "relaxed_in": "r²SCAN", "starting_structure": "a calculated one from the Materials Project"}, "ground_state": {"method": "r²SCAN", "program": "dft", "energy_above_hull_meV_per_atom": 0, "magnetic_order": "none"}, "notes_on_the_results": {"notes": ["The conductivity would be 7% higher without four-phonon scattering, and unchanged in the relaxation-time approximation.", "Our own correction for the longest sound waves, which phono3py's mesh samples poorly, gives 6% of the conductivity.", "The grains' walls are taken to scatter every phonon. The conductivity in grains includes 1.3 W/(m K) of tunnelling, which was calculated again with the walls' scattering added to the modes' widths. The values by axis within one grain include tunnelling.", "Tunnelling isn't calculated again for the mean values without four-phonon scattering and with one isotope of each element, but is held at 1.3 W/(m K).", "By the fitted force constants, the lowest optical mode at Γ is 151 cm⁻¹, moving the atoms mostly perpendicular to c, with 68% of its kinetic energy on Nb and 24% on N (24% on N2); and the lowest mode of the waves that double the cell, at q = (0, 0, 3/2), is 101 cm⁻¹, moving the atoms mostly perpendicular to c, with 47% of its kinetic energy on Nb, 26% on N (17% on N2) and 21% on Li (14% on Li3). A mode can be low because its atoms are heavy, so these shares needn't show which atom is held most loosely.", "At 600 K its phonons are strongly damped. Heat then also shifts their frequencies, which is left out, and can change the value by a third or more.", "A separate calculation of its harmonic spectrum, by frozen waves, found no imaginary mode at its own wavevectors."]}, "run_times": {"this_property": ["Drawing of randomly displaced supercells: 4 s on 4 vCPUs (AMD EPYC).", "r²SCAN single point, 50 runs: from 6 s (135 atoms, 2 k-points) to 17 s (135 atoms, 2×2×2 k-mesh) on 16 vCPUs (AMD EPYC), summing to 8.4 min.", "r²SCAN single point, 6 runs: from 12 s to 15 s (both of those: 81 atoms, 4 k-points) on 4 vCPUs (AMD EPYC), summing to 85 s.", "r²SCAN DFPT permittivity and Born charges with their ground state (27 atoms, 49 k-points, further k-points of its own for the field's response): 12 s on 16 vCPUs (AMD EPYC).", "phono3py and FourPhonon, phonon Boltzmann transport with three-phonon scattering and randomly sampled four-phonon processes, after a fit of force constants to given forces (27 atoms, 225 three-phonon q-points): 5.2 min on 16 vCPUs (AMD EPYC).", "Together these used 3.8 vCPU-hours."]}}